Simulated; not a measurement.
{"formula": "Cs4Sb2O5", "space_group": "Cm", "property": "second-order optical susceptibility", "method": {"name": "r²SCAN perturbation theory to third order, for the electrons at low frequency with the ions held, on the structure from r²SCAN+rVV10", "program": "The DFT code, with our own scripts for the figures over directions", "known_error": "In our tests on 17 crystals with gaps over 1.5 eV in r²SCAN, a main entry was typically 15% from the one measured with infrared light and at worst 3 times it, in NaNO₂, and small entries were far rougher."}, "notes": ["The response has local fields but no excitons, and keeps r²SCAN's own gap, which is about 3.1 eV on its k-mesh, though a mesh can miss the band edges.", "d is half of χ⁽²⁾, in Voigt's notation with x along a, y along b and z normal to both. Symmetry, and Kleinman's at low frequency, gives the entries that aren't listed, and all change sign in the inverted crystal.", "A powder's d is Kurtz and Perry's root mean square over orientations, which ignores phase matching. The largest d is a size, without its sign.", "Miller's ratio is the powder's d over the cube of the mean linear susceptibility.", "The values leave out spin–orbit coupling.", "The remaining notes are on the crystal's structure and ground state.", "A real form can lie above another if it is made at high pressure or temperature. DFT can also misrank two forms, as r²SCAN puts rutile above anatase, and hcp Co above bcc.", "The gap in r²SCAN+rVV10 is typically 20 to 30% too narrow, by our tests."], "caution": "The crystal's structure or ground state is in some doubt; see the notes after the results.", "structure": {"cell": {"a": 10.508, "b": 6.895, "c": 8.115, "beta": 99.52}, "sites": [["Cs", "2a", 0, 0, 0], ["Cs", "2a", 0.0089, 0, 0.5127], ["Cs", "2a", 0.3316, 0, 0.3497], ["Cs", "2a", 0.6623, 0, 0.6506], ["Sb", "2a", 0.3585, 0, 0.8399], ["Sb", "2a", 0.6562, 0, 0.1825], ["O", "2a", 0.5419, 0, 0.9602], ["O", "4b", 0.0861, 0.2854, 0.287], ["O", "4b", 0.378, 0.2131, 0.6957]], "relaxed_in": "r²SCAN+rVV10", "starting_structure": "a calculated one from the Materials Project"}, "values": {"powder_d_pm_per_V": 1.05, "largest_d_with_pump_and_harmonic_polarised_alike_pm_per_V": 1.69, "light_polarised_for_that_d": "at θ = 39° from z and φ = 74° from x", "d_pm_per_V": {"d33": -1.24, "d32": -1.1, "d13": -0.62, "d31": 0.28, "d11": -0.24, "d12": 0.06}, "refractive_indices_for_light_polarised": {"at θ = 67° from z and φ = 180° from x": 1.765, "along b": 1.793, "at θ = 23° from z and φ = 0° from x": 1.824}, "miller_ratio_pm_per_V": 0.096}, "ground_state": {"method": "r²SCAN+rVV10", "program": "dft", "energy_above_hull_meV_per_atom": 11, "magnetic_order": "none"}, "notes_on_the_results": {"notes": ["The remaining notes are on the crystal's structure and ground state.", "The crystal lies 11 meV per atom above another structure of this formula, one built by analogy with a form of Rb₄Sb₂O₅, in space group Pnma."]}, "run_times": {"this_property": ["r²SCAN DFPT Raman tensors and χ⁽²⁾ with their ground state (11 atoms, 18 k-points, 48-point k-mesh for the density and further k-points of its own for the field's response): 2.6 min on 16 vCPUs (Intel Xeon)."]}}